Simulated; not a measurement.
{"formula": "Bi6NbO12", "space_group": "R-3", "property": "magnetic ground state among collinear orders", "method": {"name": "r²SCAN", "program": "dft", "known_error": "On oxides and halides that come out as metals without a U in our tests, it told rightly whether a magnet has a net moment or is an antiferromagnet in 25 of 44, and gave moments to 32 of 38 that have no magnetic order."}, "notes": ["The values leave out spin–orbit coupling."], "structure": {"cell": {"a": 10.321, "c": 9.462}, "sites": [["Bi", "18f", 0.0465, 0.2418, 0.6626], ["Nb", "3a", 0, 0, 0], ["O", "18f", 0.0412, 0.1772, 0.8824], ["O", "18f", 0.039, 0.2021, 0.3845]], "relaxed_in": "r²SCAN", "starting_structure": "a calculated one from the Alexandria database"}, "values": {"magnetic_order": "none", "kind_of_order_is_decided_in_this_method": true, "net_moment_μB_per_formula_unit": 0.0}, "ground_state": {"method": "r²SCAN", "program": "dft", "energy_above_hull_meV_per_atom": 47}, "notes_on_the_results": {"notes": ["No lower state came from starting with parallel spins.", "The ground state's Fermi level lies about 0.2 eV below a gap of about 3.1 eV, with 1 hole between them for every 19 atoms."]}}